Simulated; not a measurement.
{"title": "SiHCl* → SiH* + Cl*, bridging neighbouring atoms of two dimers in one row (Ge and Ge) on Si(001)-2×1, with its top layer of Ge", "sort": "decomposition of an adsorbed fragment", "process": "epitaxy on Si from the vapour, or its doping, pretreatment or contamination", "equation": "SiHCl* → SiH* + Cl*", "surface": "Si(001)-2×1, with its top layer of Ge: rows of dimers, eight to a cell. It is clean but for the reacting site. The site is neighbouring atoms of two dimers in one row (Ge and Ge), which the group bridges. In the equation, * marks a group on the surface.", "series": [{"series": "decomposition of an adsorbed fragment, as the reaction changes (crystal: Si; face: (001)-2×1; cover of the other sites: none; top layers: with its top layer of Ge; bridging neighbouring atoms of two dimers in one row (Ge and Ge))", "what_changes": "the reaction", "here": "SiHCl* → SiH* + Cl*"}, {"series": "decomposition of an adsorbed fragment, as the site changes (reaction: SiHCl* → SiH* + Cl*; crystal: Si; face: (001)-2×1; cover of the other sites: none; top layers: with its top layer of Ge)", "what_changes": "the site", "here": "bridging neighbouring atoms of two dimers in one row (Ge and Ge)"}, {"series": "decomposition of an adsorbed fragment, as the top layers change (reaction: SiHCl* → SiH* + Cl*; crystal: Si; face: (001)-2×1; cover of the other sites: none; site: neighbouring atoms of two dimers in one row, bridged)", "what_changes": "the top layers", "here": "with its top layer of Ge, bridging neighbouring atoms of two dimers in one row (Ge and Ge)"}], "method": {"slab": "The slab has 7 atomic layers, and was built at the bulk's r²SCAN+rVV10 lattice constants. Its lowest two layers are held, as is the underside's ending of H. The top's reconstruction and cover were chosen, and weren't tested against others. For this record DFT relaxed all but the 64 held atoms of the slab's 147 (Ge₁₆Si₉₇H₃₃Cl), in a periodic cell of 15.37 by 15.37 Å at 90° (2.36 nm²) that is 25 Å high.", "dft": "Plane-wave PAW DFT in our DFT code, with a cutoff of 510 eV (around which the plane waves fade out), the single k-point (0.25, 0.25), Gaussian smearing of 0.02 eV and a dipole correction. Structures were converged on r²SCAN+rVV10's own forces, to 0.03 eV/Å unless a doubt says otherwise, by our optimiser, in which a learned potential only chooses the next point. Each energy is then a single point with a search for lower electronic states, magnetic ones included. The values in HSE06-D3(BJ), rev-vdW-DF2 and RPBE are such single points on r²SCAN+rVV10's structures, and not those methods' own minima or saddles. RPBE has no dispersion term, so can put a state that dispersion binds, as it does a large adsorbed molecule, far too high.", "search": "Paths were searched with the potential PET-MAD (PET-MAD-S 1.6, learned from r²SCAN without spin), with D3(BJ) added. From 4 choices of reacting atoms it relaxed 120 poses with the bonds half made, tried to climb from 13 of them to saddles, and drove the bonds from 10 other starts, and found 10 paths, repeats included. The choices were of these sorts: the group's Cl moves to a surface Ge atom that is bonded to its site; the group's Cl moves to a surface Ge atom that is three or more bonds from its site. 3 of the lowest paths were then tried in DFT. The record gives one that runs downhill from the gas if there is one, and otherwise the lowest, preferring those without side reactions. Each saddle has a negative curvature in DFT, and was followed down on both sides. A lower path, or another reaction altogether, may exist.", "zero_point_terms": "They are harmonic, from the vibrations of 9 atoms at and around the reacting bonds, with all the others held. Each is for r²SCAN+rVV10's own states, and needn't suit a method whose value is between others. ", "warnings": "The optimiser's points go through the program's interface for dynamics, which can warn of a trajectory's energy whenever the search jumps to an unrelated structure. A real change of electronic state at a given structure shows against its single point, and is then listed as a doubt."}, "known_errors": ["This sort of step missed our check against measurements. Against a barrier that we estimated from the measured lifetime of SiH₃ on Si(001) and an assumed prefactor, with zero-point terms added and the lowest of our mechanisms, r²SCAN+rVV10 was 0.34 eV too low (36% of its size). On the same structures the error was 0.34 eV (37%) in HSE06-D3(BJ), 0.53 eV (56%) in rev-vdW-DF2, 0.40 eV (43%) in RPBE.", "In 94 random steps of this kind, a second search with two to four times the tries found a path more than 0.1 eV lower, or one with no barrier, in 6, where barriers averaged 1.0 eV. Six slower ones hadn't ended, and neither search can find a mechanism that wasn't among its routes.", "On our structures, mostly of non-metals, VASP's single points repeated 133 of r²SCAN+rVV10's barriers to 0.008 eV on average (1% of their mean size), and 159 reaction energies to 0.012 eV (1%). A finer k-mesh moved such values by under 0.01 eV on average (under 1%), and by 0.17 eV at most.", "Energies are electronic ones, extrapolated to no smearing, with no zero-point, thermal or entropy terms and no spin–orbit coupling. They hold for this slab and coverage, and the slab's size wasn't varied for this case."], "reacting_bonds": {"site_and_mechanism": "the group's Cl moves to a surface Ge atom that is three or more bonds from its site", "bonds_to_form": ["Cl146–Ge10"], "bonds_to_break": ["Si145–Cl146"]}, "outcome": "One saddle was found on the path.", "values": [{"quantity": "barrier", "definition": "The energy of the saddle less that of the surface before the step.", "eV": {"r²SCAN+rVV10": 1.02, "HSE06-D3(BJ)": 1.05, "rev-vdW-DF2": 0.87, "RPBE": 1.0}, "agreement": "The slab's 3 methods with dispersion span 0.18 eV, or 18% of r²SCAN+rVV10's value.", "zero_point_term_to_add_eV": {"r²SCAN+rVV10": -0.04}}, {"quantity": "reverse barrier", "definition": "The energy of the saddle less that of the path's end.", "eV": {"r²SCAN+rVV10": 0.77, "HSE06-D3(BJ)": 0.75, "rev-vdW-DF2": 0.65, "RPBE": 0.68}, "agreement": "The slab's 3 methods with dispersion span 0.12 eV, or 16% of r²SCAN+rVV10's value.", "zero_point_term_to_add_eV": {"r²SCAN+rVV10": -0.02}}, {"quantity": "reaction energy", "definition": "The energy of the path's end less that of the surface before the step. It's negative where the step releases energy. The product is the minimum in which this path ends, and may not be the lowest.", "eV": {"r²SCAN+rVV10": 0.25, "HSE06-D3(BJ)": 0.31, "rev-vdW-DF2": 0.22, "RPBE": 0.32}, "agreement": "The slab's 3 methods with dispersion agree on the sign, and span 0.09 eV, or 36% of r²SCAN+rVV10's value. RPBE, without dispersion, has the same sign as r²SCAN+rVV10.", "zero_point_term_to_add_eV": {"r²SCAN+rVV10": -0.02}}], "rate_constants": {"about": "log₁₀ of rates in s⁻¹ over one saddle at one site, by harmonic transition-state theory. Each takes its method's energies, and r²SCAN+rVV10's quantum vibrations of the atoms that the zero-point terms cover, with those under 50 cm⁻¹ raised to that. The spread is that of the methods with dispersion. It isn't the whole error, since tunnelling, other paths, anharmonic motion and the other atoms' entropy are left out. None is given where a barrier is too low for the theory, or from a molecule that the method binds by under 3kT. They haven't been checked against measurements, and aren't rates of growth or etching.", "tables": [{"of": "From the surface before the step over the saddle.", "rates": [{"celsius": 400, "log10_per_second": {"r²SCAN+rVV10": 5.4, "HSE06-D3(BJ)": 5.2, "rev-vdW-DF2": 6.6, "RPBE": 5.6}, "spread_in_decades": 1.4}, {"celsius": 600, "log10_per_second": {"r²SCAN+rVV10": 7.2, "HSE06-D3(BJ)": 6.9, "rev-vdW-DF2": 8.0, "RPBE": 7.3}, "spread_in_decades": 1.1}, {"celsius": 800, "log10_per_second": {"r²SCAN+rVV10": 8.2, "HSE06-D3(BJ)": 8.1, "rev-vdW-DF2": 8.9, "RPBE": 8.3}, "spread_in_decades": 0.8}, {"celsius": 1000, "log10_per_second": {"r²SCAN+rVV10": 9.0, "HSE06-D3(BJ)": 8.8, "rev-vdW-DF2": 9.6, "RPBE": 9.1}, "spread_in_decades": 0.8}]}, {"of": "Backwards from the path's end over the saddle.", "rates": [{"celsius": 400, "log10_per_second": {"r²SCAN+rVV10": 7.1, "HSE06-D3(BJ)": 7.3, "rev-vdW-DF2": 8.0, "RPBE": 7.8}, "spread_in_decades": 0.9}, {"celsius": 600, "log10_per_second": {"r²SCAN+rVV10": 8.5, "HSE06-D3(BJ)": 8.6, "rev-vdW-DF2": 9.1, "RPBE": 9.0}, "spread_in_decades": 0.6}, {"celsius": 800, "log10_per_second": {"r²SCAN+rVV10": 9.3, "HSE06-D3(BJ)": 9.4, "rev-vdW-DF2": 9.8, "RPBE": 9.7}, "spread_in_decades": 0.5}, {"celsius": 1000, "log10_per_second": {"r²SCAN+rVV10": 9.8, "HSE06-D3(BJ)": 9.9, "rev-vdW-DF2": 10.3, "RPBE": 10.2}, "spread_in_decades": 0.5}]}]}, "notes": ["The search met a form of the surface 0.10 eV below the one that it began from, and energies count from the lower. A state that doesn't share that form may be too high by about as much.", "A separate search over sites and conformers found no product of this equation alone that lies more than 0.05 eV below this path's."], "states": {"about": "All of these are r²SCAN+rVV10's, unless a key names another method. An atom's number is its place in the cell, and a bonded neighbour is any atom within about 1.3 times the sum of the covalent radii, which at a saddle can be a mere contact. Energies count from the surface before the step, with any arriving gas far away. An imaginary wavenumber is from DFT's curvature along a direction that the optimiser's model gave, so its size is a lower limit. Stiff vibrations are the harmonic ones above 1300 cm⁻¹, of the atoms around the reacting bonds alone. Bader's charges are left out where their basins were doubtful, and on a slab with covalent bonds between like atoms, where their signs can mislead. Löwdin's are on another scale, and are too positive by the electrons that their orbitals miss, as their mean shows. A slab's gap and edges are those of the whole thin slab at its k-points, surface states and underside included, so they aren't the material's own. Those points omit Γ, so they can overstate even the slab's gap, and serve only to compare states. The dipole is the whole cell's, and is positive where its positive end is on top.", "in_order": [{"state": "the surface before the step", "is": "a minimum", "energy_eV": 0.0, "lengths_Å": {"Cl146–Ge10": 4.11, "Si145–Cl146": 2.07}, "stiff_vibrations_per_cm": [2161], "bonded_neighbours_Å": {"Ge10": "Si26 2.37, Si22 2.37, Ge9 2.52", "Si145": "H147 1.49, Cl146 2.07, Ge15 2.46, Ge11 2.46", "Cl146": "Si145 2.07"}, "loewdin_charges_e": {"Ge10": 0.19, "Si145": 0.6, "Cl146": -0.22, "mean of all atoms": 0.04}, "gap_eV": {"r²SCAN+rVV10": 0.79, "HSE06-D3(BJ)": 1.15}, "band_edges_from_the_vacuum_eV": {"r²SCAN+rVV10": {"highest_filled": -5.26, "lowest_empty": -4.47}, "HSE06-D3(BJ)": {"highest_filled": -5.38, "lowest_empty": -4.23}}, "dipole_e_Å": -0.06}, {"state": "the path's start", "is": "a minimum", "energy_eV": 0.0, "lengths_Å": {"Cl146–Ge10": 4.11, "Si145–Cl146": 2.07}, "stiff_vibrations_per_cm": [2161], "bonded_neighbours_Å": {"Ge10": "Si26 2.37, Si22 2.37, Ge9 2.52", "Si145": "H147 1.49, Cl146 2.07, Ge15 2.46, Ge11 2.46", "Cl146": "Si145 2.07"}, "loewdin_charges_e": {"Ge10": 0.19, "Si145": 0.6, "Cl146": -0.22, "mean of all atoms": 0.04}, "gap_eV": {"r²SCAN+rVV10": 0.79, "HSE06-D3(BJ)": 1.15}, "dipole_e_Å": -0.06}, {"state": "the saddle", "is": "a saddle", "energy_eV": 1.02, "lengths_Å": {"Cl146–Ge10": 2.31, "Si145–Cl146": 3.16}, "angles_deg": {"Si145–Cl146–Ge10": 127}, "imaginary_wavenumber_per_cm": 75, "stiff_vibrations_per_cm": [2120], "bonded_neighbours_Å": {"Ge10": "Cl146 2.31, Si26 2.37, Si22 2.39, Ge9 2.64", "Si145": "H147 1.50, Ge11 2.39, Ge15 2.40", "Cl146": "Ge10 2.31"}, "loewdin_charges_e": {"Ge10": 0.23, "Si145": 0.5, "Cl146": -0.29, "mean of all atoms": 0.04}, "gap_eV": {"r²SCAN+rVV10": 0.66, "HSE06-D3(BJ)": 1.0}, "dipole_e_Å": -0.06}, {"state": "the path's end", "is": "a minimum", "energy_eV": 0.25, "lengths_Å": {"Cl146–Ge10": 2.22, "Si145–Cl146": 4.05}, "stiff_vibrations_per_cm": [2119], "bonded_neighbours_Å": {"Ge10": "Cl146 2.22, Si22 2.39, Si26 2.40, Ge9 2.58", "Si145": "H147 1.50, Ge11 2.38, Ge15 2.40, Si27 2.50", "Cl146": "Ge10 2.22"}, "loewdin_charges_e": {"Ge10": 0.25, "Si145": 0.28, "Cl146": -0.3, "mean of all atoms": 0.04}, "gap_eV": {"r²SCAN+rVV10": 0.55, "HSE06-D3(BJ)": 0.88}, "dipole_e_Å": -0.26, "other_bonds_since_the_reactants": "Si27–Si145 formed"}]}, "structures": {"about": "Positions in Å of the reacting groups and the atoms that hold them, with the vacuum along +z. The slab is periodic in its plane, so two bonded atoms may be printed a cell apart. The minima and saddles are r²SCAN+rVV10's.", "the path's start": "Ge9 0.52 7.70 15.40; Ge10 2.92 7.71 14.61; Ge11 8.33 7.87 15.03; Ge15 8.43 11.34 15.03; Si22 3.75 5.64 13.80; Si26 3.79 9.75 13.80; Si27 7.83 9.63 13.49; Si145 7.77 9.62 16.65; Cl146 5.75 9.41 17.06; H147 8.45 9.55 17.98", "the saddle": "Ge9 0.67 7.72 15.49; Ge10 3.23 7.74 14.87; Ge11 8.30 7.80 14.96; Ge15 8.32 11.34 14.99; Si22 3.75 5.68 13.80; Si26 3.75 9.74 13.71; Si27 7.81 9.60 13.44; Si145 7.53 9.56 16.39; Cl146 4.80 7.99 16.55; H147 7.03 9.45 17.80", "the path's end": "Ge9 0.56 7.69 15.45; Ge10 3.09 7.68 14.96; Ge11 8.40 7.71 15.01; Ge15 8.59 11.49 14.90; Si22 3.71 5.67 13.81; Si26 3.74 9.69 13.82; Si27 7.75 9.58 13.52; Si145 7.49 9.67 16.01; Cl146 4.13 7.61 16.93; H147 6.01 9.59 15.86"}, "run_times": ["relaxations with the learned potential PET-MAD and D3(BJ) (147 atoms): 37 s on 8 vCPUs (AMD EPYC).", "r²SCAN+rVV10 relaxation in our DFT code, with the learned potential PET-MAD choosing the steps, 9 runs (147 to 150 atoms): 78 to 1,238 s each on 16 vCPUs (AMD EPYC, Intel Xeon).", "r²SCAN+rVV10 single point in our DFT code, with a search for lower electronic states, 10 runs (147 atoms): 140 to 610 s each on 16 vCPUs (AMD EPYC, Intel Xeon, Intel Xeon 6975P-C).", "search for the step's paths with the learned potential PET-MAD and D3(BJ) (147 atoms): 2,395 s on 16 vCPUs (Intel Xeon).", "r²SCAN+rVV10 search for saddles and their ends in our DFT code, with the learned potential PET-MAD choosing the steps (147 atoms): 3,557 s on 16 vCPUs (Intel Xeon).", "rev-vdW-DF2 single point in our DFT code, with a search for lower electronic states, 2 runs (147 atoms): 183 to 198 s each on 16 vCPUs (AMD EPYC, Intel Xeon).", "RPBE single point in our DFT code, with a search for lower electronic states, 2 runs (147 atoms): 194 to 206 s each on 16 vCPUs (Intel Xeon).", "HSE06-D3(BJ) single point in our DFT code, with a search for lower electronic states (147 atoms): 1,067 s on 16 vCPUs (Intel Xeon 6975P-C).", "rev-vdW-DF2 single points on 3 structures in our DFT code, with a search for lower electronic states (147 atoms): 514 s on 16 vCPUs (Intel Xeon).", "RPBE single points on 3 structures in our DFT code, with a search for lower electronic states (147 atoms): 204 s on 16 vCPUs (AMD EPYC).", "HSE06-D3(BJ) single points on 3 structures in our DFT code, with a search for lower electronic states (147 atoms): 68 s on one H100.", "r²SCAN+rVV10 force constants by finite differences in our DFT code, 5 runs (147 atoms): 755 to 3,617 s each on 16 vCPUs (AMD EPYC, Intel Xeon, Intel Xeon 6975P-C).", "search for the lowest product with the learned potential PET-MAD and D3(BJ) (147 atoms): 520 s on 16 vCPUs (AMD EPYC).", "HSE06-D3(BJ) single point in our DFT code, with a search for lower electronic states (147 atoms): 26 s on one H100."]}